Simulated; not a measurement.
{"formula": "CuCo3(PO4)4", "space_group": "Pm", "property": "electric field gradients and quadrupole couplings", "method": {"name": "r²SCAN+U (U = 3 eV on Cu and 2.3 eV on Co)", "program": "dft", "known_error": "In our tests on 74 crystals, none a known magnet or with a U, 83 quadrupole couplings lay typically 10% from the measured ones, but small ones can be far off, and in four salts with nearly degenerate d orbitals Fe's Mössbauer splittings were mostly 1.6 to 3 times too large."}, "notes": ["The gradients are for atoms at rest. Vzz is the tensor's principal value of largest size. A coupling is the size of eQVzz/h, for the isotope's tabulated quadrupole moment Q (Stone, IAEA, INDC(NDS)-0833, 2021). A site's number counts its element's sites in the structure's order.", "The remaining notes are on the crystal's structure and ground state.", "In our tests on oxides, the gap in r²SCAN with a U missed measured ones by 0.5 eV on average, and was about as often too wide as too narrow.", "r²SCAN+U can choose the wrong magnetic order, or give one to a crystal that really has none."], "caution": "Some of these results are doubtful; see the notes after them.", "structure": {"cell": {"a": 4.774, "b": 5.816, "c": 9.813, "beta": 93.03}, "sites": [["Cu", "1a", -0.0187, 0, 0.0048], ["Co", "1a", 0.2897, 0, 0.5224], ["Co", "1b", 0.4162, 0.5, 0.0945], ["Co", "1b", 0.7734, 0.5, 0.5954], ["P", "1a", 0.4593, 0, 0.2069], ["P", "1a", 0.7748, 0, 0.7069], ["P", "1b", 0.2472, 0.5, 0.4059], ["P", "1b", 0.9308, 0.5, 0.9047], ["O", "1a", 0.0856, 0, 0.6889], ["O", "1a", 0.1375, 0, 0.1767], ["O", "1a", 0.505, 0, 0.3611], ["O", "1a", 0.7233, 0, 0.86], ["O", "1b", 0.1836, 0.5, 0.2536], ["O", "1b", 0.5678, 0.5, 0.43], ["O", "1b", 0.6214, 0.5, 0.9231], ["O", "1b", 1.0012, 0.5, 0.7542], ["O", "2c", 0.0979, 0.3025, 0.981], ["O", "2c", 0.1098, 0.2923, 0.478], ["O", "2c", 0.5896, 0.2134, 0.1416], ["O", "2c", 0.6108, 0.2024, 0.6338]], "relaxed_in": "r²SCAN+U (U = 3 eV on Cu and 2.3 eV on Co)", "starting_structure": "a calculated one from the Alexandria database"}, "values": {"sites": {"Cu": {"Vzz_1e21_V_per_m2": -18.7, "asymmetry": 0.59, "Vzz_axis": "at 82° to its shortest bond (to O)", "isotope": "63Cu", "quadrupole_coupling_size_MHz": 99.6, "highest_NQR_line_MHz": 52.6}, "Co1": {"Vzz_1e21_V_per_m2": 17.4, "asymmetry": 0.77, "isotope": "59Co", "quadrupole_coupling_size_MHz": 177, "highest_NQR_line_MHz": 35.5}, "Co2": {"Vzz_1e21_V_per_m2": 15.6, "asymmetry": 0.62, "isotope": "59Co", "quadrupole_coupling_size_MHz": 158, "highest_NQR_line_MHz": 32.5}, "Co3": {"Vzz_1e21_V_per_m2": 6.99, "asymmetry": 0.97, "isotope": "59Co", "quadrupole_coupling_size_MHz": 71.0, "highest_NQR_line_MHz": 13.7}, "P1": {"Vzz_1e21_V_per_m2": 1.59, "asymmetry": 0.55}, "P2": {"Vzz_1e21_V_per_m2": 2.08, "asymmetry": 0.75}, "P3": {"Vzz_1e21_V_per_m2": -2.22, "asymmetry": 0.25}, "P4": {"Vzz_1e21_V_per_m2": -2.72, "asymmetry": 0.95}, "O1": {"Vzz_1e21_V_per_m2": 8.67, "asymmetry": 0.25, "isotope": "17O", "quadrupole_coupling_size_MHz": 5.37, "highest_NQR_line_MHz": 1.59}, "O2": {"Vzz_1e21_V_per_m2": -13.1, "asymmetry": 0.88, "isotope": "17O", "quadrupole_coupling_size_MHz": 8.09, "highest_NQR_line_MHz": 2.18}, "O3": {"Vzz_1e21_V_per_m2": 8.77, "asymmetry": 0.49, "isotope": "17O", "quadrupole_coupling_size_MHz": 5.43, "highest_NQR_line_MHz": 1.56}, "O4": {"Vzz_1e21_V_per_m2": 10.9, "asymmetry": 0.83, "isotope": "17O", "quadrupole_coupling_size_MHz": 6.75, "highest_NQR_line_MHz": 1.84}, "O5": {"Vzz_1e21_V_per_m2": 8.91, "asymmetry": 0.37, "isotope": "17O", "quadrupole_coupling_size_MHz": 5.51, "highest_NQR_line_MHz": 1.61}, "O6": {"Vzz_1e21_V_per_m2": 10.8, "asymmetry": 0.94, "isotope": "17O", "quadrupole_coupling_size_MHz": 6.68, "highest_NQR_line_MHz": 1.78}, "O7": {"Vzz_1e21_V_per_m2": 8.75, "asymmetry": 0.22, "isotope": "17O", "quadrupole_coupling_size_MHz": 5.41, "highest_NQR_line_MHz": 1.61}, "O8": {"Vzz_1e21_V_per_m2": 10.5, "asymmetry": 0.6, "isotope": "17O", "quadrupole_coupling_size_MHz": 6.49, "highest_NQR_line_MHz": 1.84}, "O9": {"Vzz_1e21_V_per_m2": -11.8, "asymmetry": 0.59, "isotope": "17O", "quadrupole_coupling_size_MHz": 7.28, "highest_NQR_line_MHz": 2.06}, "O10": {"Vzz_1e21_V_per_m2": 8.2, "asymmetry": 0.89, "isotope": "17O", "quadrupole_coupling_size_MHz": 5.08, "highest_NQR_line_MHz": 1.37}, "O11": {"Vzz_1e21_V_per_m2": 9.11, "asymmetry": 0.46, "isotope": "17O", "quadrupole_coupling_size_MHz": 5.64, "highest_NQR_line_MHz": 1.63}, "O12": {"Vzz_1e21_V_per_m2": -9.81, "asymmetry": 0.68, "isotope": "17O", "quadrupole_coupling_size_MHz": 6.07, "highest_NQR_line_MHz": 1.69}}}, "ground_state": {"method": "r²SCAN+U", "program": "dft", "energy_above_hull_meV_per_atom": 96, "magnetic_order": "antiferromagnetic", "kind_of_order_is_decided_in_this_method": false}, "notes_on_the_results": {"notes": ["By Löwdin's projections, Cu's d orbitals hold 9.16 electrons, and dxy + dx²−y² − (dxz + dyz)/2 − dz² is −0.72, with z along the axis of Vzz. These counts move charge from anions to cations, so they compare only between sites with like neighbours, and to about 0.03 electron. A positive imbalance makes Vzz more positive, but uneven p orbitals, which aren't counted, often outweigh it.", "The gradients are those of the magnetic state, whose order, uneven filling of the orbitals or slight distortion can give a site a gradient or an asymmetry that the structure's symmetry forbids. Where it makes a site's atoms differ, the largest is given. Vzz runs from −9.81 to −9.42 at O12. An NQR line leaves out the hyperfine field of that order, which would split it.", "Where the asymmetry is near 1, Vzz's sign and axis say little.", "The remaining notes are on the crystal's structure and ground state.", "Started from a learned potential's guess instead, DFT relaxes the crystal into another form, with space group Pm and 11.42 Å³ per atom, which is 12 meV per atom lower, and which the energy above the hull doesn't count.", "In its magnetic order, a distortion strains the crystal by up to 0.2% and shifts atoms by up to 0.02 Å, which is averaged out in the structure that is given.", "The electrons with a U may settle in several states, and this is the lowest that a search found in this cell."]}, "run_times": {"this_property": ["r²SCAN+U single point with electric field gradients (48 atoms, 189 k-points, spin-polarised): 36 min on 16 vCPUs (AMD EPYC).", "r²SCAN+U single point (48 atoms, 189 k-points, spin-polarised): 11 min on 32 vCPUs (AMD EPYC).", "Together these used 15 vCPU-hours."]}}